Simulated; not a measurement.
{"formula": "Mn2CuAl", "space_group": "P4mm", "property": "plasma frequency and Fermi velocity", "method": {"name": "r²SCAN", "program": "The DFT code and BoltzTraP2 26.3.1", "known_error": "In our tests on 28 metals, its plasma frequencies missed the measured ones by 13% in the median and were mostly too high, most of all in the magnets Fe and FeSn, at 1.7 and 2.6 times the measured."}, "notes": ["BoltzTraP2 interpolated the bands from 354 irreducible k-points. The sums over the Fermi surface are at 300 K, without spin–orbit coupling. The plasma frequency is Drude's, unscreened. All electrons are taken to have one mean free path λ, which isn't calculated. Correlations that make electrons heavier are left out.", "These are the figures of the magnetic order that is given, and can change much with that order.", "The remaining notes are on the crystal's structure and ground state.", "r²SCAN can give a metal moments that are too large, or that the real one lacks, and can choose the wrong order.", "r²SCAN's large moments on Mn made several metals' volumes over 5% too large in our tests."], "structure": {"cell": {"a": 2.991, "c": 6.017}, "sites": [["Mn", "1a", 0, 0, 0], ["Mn", "1b", 0.5, 0.5, 0.2436], ["Cu", "1a", 0, 0, 0.4899], ["Al", "1b", 0.5, 0.5, 0.7299]], "relaxed_in": "r²SCAN", "starting_structure": "a calculated one from the Alexandria database"}, "values": {"plasma_frequency_eV": 4.07, "rms_fermi_velocity_1e5_m_per_s": 4.63, "resistivity_times_mean_free_path_1e-16_ohm_m2": 15.1, "lowest_plasma_frequency_eV": 3.47, "highest_plasma_frequency_eV": 4.34, "resistivity_times_mean_free_path_along_best_axis_1e-16_ohm_m2": 14.6, "resistivity_times_mean_free_path_along_worst_axis_1e-16_ohm_m2": 16.0, "spin_polarisation_of_current_percent": -23}, "ground_state": {"method": "r²SCAN", "program": "dft", "energy_above_hull_meV_per_atom": 67, "magnetic_order": "ferrimagnetic"}, "notes_on_the_results": {"notes": ["The plasma frequency is 4.34 eV in the ab plane and 3.47 along c, with a root mean square of 4.07.", "The resistivity times λ is 14.6 × 10⁻¹⁶ Ω m² in the ab plane and 16.0 along c, with a harmonic mean of 15.1.", "The mean plasma frequency is 2.52 eV for the majority spin and 3.19 eV for the minority spin, which add in squares. In these sums the two spins have 0.16 and 0.23 states per eV and atom, with root-mean-square velocities of 4.47 and 4.75 × 10⁵ m/s. With one relaxation time, the current's spin polarisation is 23%, in favour of the minority spin."]}, "run_times": {"this_property": ["r²SCAN single point with band energies, 3 runs (4 atoms, 3,872 k-points, spin-polarised): from 10 s (bands at 135 k-points) to 26 s (bands at 320 k-points) on 16 vCPUs, summing to 46 s.", "BoltzTraP2, band interpolation and Boltzmann transport, 2 runs (4 atoms, 7 bands): 10 s (354 irreducible k-points) and 11 s (135 irreducible k-points) on 4 vCPUs (AMD EPYC).", "Together these used 14 vCPU-minutes."]}}